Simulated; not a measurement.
{"formula": "ZnGeAs2", "space_group": "I-42d", "property": "sound speeds, the Debye temperature, and rough estimates of the thermal conductivity", "method": {"name": "Christoffel's equation for sound, starting from the crystal as relaxed in r²SCAN+rVV10", "program": "dft", "run_in": "r²SCAN+rVV10", "by_quantity": ["Debye temperature, longitudinal speed of sound, transverse speed of sound: r²SCAN+rVV10, from the elastic constants"], "in_general": "The elastic constants, from strained cells in the ground state's own method, give the speeds and the Debye temperature. Cahill's model gives the conductivity of a glass, and Slack's formula a rough one for the crystal, with no scattering calculated and the anharmonicity guessed from Poisson's ratio. In our test on 51 measured crystals, with r²SCAN's elastic constants, Slack's was typically off by a factor of 2.6, either way. The ground state's own program gives the stresses. Our own scripts fit the elastic constants to them, and apply the published formulas."}, "structure": {"cell": {"a": 5.651, "c": 11.155}, "sites": [["Zn", "4a", 0, 0, 0], ["Ge", "4b", 0, 0, 0.5], ["As", "8d", 0.2507, 0.25, 0.125]], "relaxed_in": "r²SCAN+rVV10", "starting_structure": "a measured one from the Crystallography Open Database"}, "values": {"longitudinal_sound_speed_of_a_polycrystal_in_km/s": 4.95, "shear_sound_speed_of_a_polycrystal_in_km/s": 2.87, "Debye_mean_of_the_sound_speeds_in_km/s": 3.16, "highest_sound_speed_in_any_direction_in_km/s": 5.27, "lowest_sound_speed_in_any_direction_in_km/s": 2.35, "acoustic_impedance_of_a_polycrystal_in_MRayl": 26.6, "Debye_temperature_from_the_elastic_constants_in_K": 334, "least_lattice_thermal_conductivity_at_300_K_by_Cahill's_model_in_W/(m_K)": 0.69, "lattice_thermal_conductivity_at_300_K_by_Slack's_formula_in_W/(m_K)": 9.1}, "notes_on_the_results": {"notes": ["Sound, from the elastic constants by the DFT code's r²SCAN+rVV10: in a polycrystal 4.95 km/s lengthwise and 2.87 in shear, from a bulk modulus of 72.6 GPa, a shear modulus of 44.2 GPa and a density of 5.37 g/cm³. Its acoustic impedance is 26.6 MRayl.", "The three waves' speeds in km/s are 4.58, 3.28 and 3.25 along a; 4.56, 3.28 and 3.28 along c. Over all directions they range from 2.35 to 5.27.", "Debye temperature: 334 K, from a mean speed of 3.16 km/s, which is over the single crystal's directions and weights the slowest waves most.", "Cahill's model gives 0.69 W/(m K) at 300 K for the conductivity that its lattice would have as a glass, which is roughly the least that it could have.", "Slack's formula gives 9.1 W/(m K) at 300 K, for 8 atoms in the primitive cell and a Grüneisen parameter of 1.49, which is only guessed from Poisson's ratio, 0.25. No scattering of phonons was calculated."]}, "run_times": {"this_calculation": ["r²SCAN+rVV10 relaxation in a fixed cell for the elastic constants, 4 runs (8 atoms, 288 k-points, 5 steps): 97 s to 2.4 min each on 16 vCPUs, summing to 7.4 min."]}}